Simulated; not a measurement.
{"material": "amorphous Zn₈₀Ga₂₀ oxide", "nominal_atomic_percent": {"Ga": 9.52, "O": 52.38, "Zn": 38.1}, "how_its_cells_were_made": "The learned potential PET-MAD-S 1.6 cooled 6 melts of about 104 atoms (starting temperature 2700 to 3100 K) at 60 to 200 K/ps, with its pressure corrected to DFT's, to 45% of their starting temperature, and then to 300 K in a few ps. VASP, in r²SCAN+rVV10 without spin, then relaxed each glass's atoms and volume at 0 K. Springs kept the hot anions from pairing. So fast a quench leaves more disorder than a real glass has, and the composition may really crystallise or unmix.", "cell": "Number 3 of 6. One cell's values scatter about the glass's.", "atoms_in_the_cell": {"Ga": 10, "O": 54, "Zn": 39}, "structure": {"method": "A learned potential's quench, last relaxed in r²SCAN+rVV10 by our DFT code.", "cubic_cell_side_angstrom": 10.846, "positions_angstrom": {"Ga": [[6.35, 6.43, 3.66], [5.78, 5.79, 6.69], [1.56, 1.73, 8.09], [10.35, 10.7, 4.49], [4.2, 0.7, 6.8], [10.55, 9.78, 1.55], [7.4, 10.44, 0.4], [1.92, 4.88, 9.01], [9.4, 0.61, 7.34], [1.08, 9.69, 7.38]], "O": [[7.73, 2.44, 4.89], [4.91, 6.34, 0.17], [6.47, 9.26, 1.49], [2.03, 7.9, 4.48], [9.67, 7.43, 5.81], [10.09, 9.19, 3.36], [1.09, 0.03, 1.87], [7.89, 6.84, 2.71], [3.71, 10.49, 3.32], [7.01, 9.56, 4.28], [7.19, 4.19, 9.96], [1.55, 3.02, 9.47], [8.93, 10.74, 5.67], [1.32, 3.19, 1.36], [4.56, 7.17, 6.6], [3.57, 0.77, 0.34], [7.82, 1.4, 7.85], [0.92, 10.4, 5.61], [3.64, 4.87, 8.5], [8.5, 3.61, 2.5], [6.65, 9.07, 7.04], [10.15, 9.92, 8.03], [1.94, 10.84, 8.55], [3.29, 8.38, 1.32], [4.28, 8.67, 9.64], [5.42, 1.25, 5.56], [5.94, 1.55, 2.73], [10.21, 4.37, 5.27], [4.5, 3.49, 0.29], [10.36, 1.45, 3.51], [2.71, 5.11, 5.52], [10.42, 8.56, 0.24], [6.72, 1.17, 10.76], [3.72, 9.86, 6.23], [10.69, 1.92, 7.4], [9.45, 6.92, 9.0], [10.05, 5.1, 0.66], [8.37, 4.39, 7.27], [0.59, 5.12, 7.8], [5.56, 4.78, 3.25], [9.27, 2.34, 10.83], [7.02, 6.33, 5.39], [6.29, 6.24, 8.41], [5.03, 7.72, 3.74], [8.86, 10.64, 1.55], [0.23, 5.98, 3.18], [5.46, 4.04, 6.38], [1.66, 6.0, 10.5], [2.86, 2.58, 3.74], [4.97, 0.61, 8.44], [2.98, 5.52, 2.5], [2.9, 2.07, 6.91], [1.48, 7.92, 7.46], [7.57, 9.55, 9.68]], "Zn": [[2.55, 9.8, 4.7], [4.56, 4.99, 1.49], [5.39, 9.63, 3.08], [1.04, 5.03, 4.7], [5.45, 8.01, 8.29], [1.3, 5.15, 1.64], [9.45, 2.96, 4.3], [3.69, 10.54, 9.55], [3.19, 7.39, 2.99], [1.41, 1.8, 2.77], [8.07, 5.58, 8.82], [5.26, 4.88, 9.68], [5.29, 8.17, 0.5], [9.32, 5.57, 2.51], [3.63, 4.33, 3.94], [3.11, 7.28, 10.53], [6.65, 10.6, 8.3], [0.04, 3.25, 10.77], [2.88, 10.24, 1.51], [9.16, 1.7, 1.82], [7.01, 2.92, 6.64], [6.7, 3.2, 3.39], [8.3, 4.09, 0.61], [5.24, 1.78, 0.94], [5.25, 8.76, 5.62], [7.1, 0.58, 4.82], [3.59, 3.85, 6.82], [10.2, 3.77, 7.22], [9.31, 8.85, 9.44], [8.18, 8.74, 5.94], [10.62, 6.7, 10.59], [8.77, 5.64, 5.75], [4.36, 1.44, 3.91], [0.12, 7.65, 4.28], [2.8, 2.57, 0.21], [10.69, 6.91, 7.49], [2.71, 7.05, 6.19], [7.68, 2.31, 9.57], [8.09, 8.79, 2.82]]}}, "density": {"method": "The volume that VASP's r²SCAN+rVV10 gave after the learned potential's quench.", "known_error": "It was 4% from the measured density (root mean square) in 45 oxide glasses and dense films.", "g_per_cm3": 5.35}, "thermal_conductivity": {"method": "Calculated by the harmonic theory of Allen and Feldman, in r²SCAN+rVV10 without spin, by our plane-wave PAW DFT code. That relaxed the cell's atoms again at its volume, to 0.003 eV/Å, and found its force constants by perturbation theory, at 500 eV and Γ. They were interpolated to 4×4×4 wavevectors, with the long-ranged forces of the Born charges. A mode's diffusivity sums its couplings to the others by the heat flux, and we gave that sum's delta function a Gaussian's standard deviation of 0.89 meV, which is four spacings of the lower half of the modes. The modes have Bose–Einstein statistics, and the structure is frozen at every temperature. Anharmonicity, the long free paths of sound waves, any electrons' heat and a film's interfaces are left out.", "known_error": "It usually reads low, and it failed its check on films. For about 55 bulk oxide glasses at room temperature, it gave a median 0.8 of the measured value, and 0.65 to 1.1 for eight in ten. About a quarter of those were measured as diffusivities, which we multiplied by our own heat capacities. For 19 oxide and nitride films the median was 0.8 too, but that range was 0.5 to 1.6, and it predicted the changes between one laboratory's films no better than assuming none. In–Zn and In–Ga–Zn oxides read 0.45 to 0.75, and no oxide of Hf or Zr could be checked. Other temperatures are nearly unchecked, and the cold values can be much lower still, as Si₃N₄'s was at 100 K.", "at_300_k_w_per_m_k": 0.768, "along_x_y_and_z_at_300_k_w_per_m_k": [0.805, 0.775, 0.722], "by_temperature_w_per_m_k": {"100 K": 0.484, "150 K": 0.604, "200 K": 0.681, "250 K": 0.732, "300 K": 0.768, "400 K": 0.81, "500 K": 0.833, "600 K": 0.846}}, "dielectric_response": {"method": "Perturbation theory in r²SCAN+rVV10 by our DFT code, on a shifted 2×2×2 mesh, with the ions' part from the harmonic modes at Γ. One soft mode can dominate that part in a cell.", "known_error": "These weren't themselves checked against measurements. In 356 oxide cells both constants were a median 2% above those of a method in VASP, whose static constant erred by about 25% against measured oxides. That one was 1.6 to 1.8 times too high for five of nine films with much La or Zr, and only 0.4 to 0.6 of the four highest measured constants, those of Nb₂O₅, SrTa₂O₆, LaLuO₃ and a bismuth borate.", "electronic_dielectric_constant": 4.03, "static_dielectric_constant": 11.5, "mean_born_charges_e": {"Ga": 2.78, "O": -2.01, "Zn": 2.08}}, "notes_on_the_results": {"remarks": ["1 of the 6 melts showed Bragg peaks at first, and ended amorphous only when cooled again, faster."]}, "run_times": ["r²SCAN+rVV10 relaxation, perturbation theory with a field and Allen–Feldman sums in our DFT code (103 atoms): 680 s on 16 vCPUs (AMD EPYC)."]}